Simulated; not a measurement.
{"formula": "SrBiSe3", "space_group": "C2/m", "property": "refractive index and optical absorption", "method": {"name": "r²SCAN+rVV10 by independent particles, moved to HSE06's gap, without excitons, local fields, phonons or spin–orbit coupling", "program": "dft", "known_error": "In our tests on 54 crystals with direct gaps over 1.2 eV, it missed the refractive index measured below the gap by 3% on average, while Abbe numbers were about a quarter too high, and absorption near the edge was often only half the measured."}, "notes": ["Local fields, which are strong in a molecule or a molecular ion, would lower the index most along its bonds, and can halve the birefringence. If p, d or f levels of Bi form a band edge, spin–orbit coupling mixes them, which can shrink the spread between polarisations.", "The onsets share the error of HSE06's gap. In our tests on 56 compounds of Tl, Pb or Bi, HSE06 without spin–orbit coupling missed the measured gap by 0.5 eV on average, and was usually too wide.", "Coordinates of k are in the reciprocal axes of the conventional cell.", "The remaining notes are on the crystal's structure and ground state.", "Without spin–orbit coupling, the gap in r²SCAN+rVV10 of a compound of Pb, Bi or Po can be far wider than the real one, as it is in PbTe and Bi₂Te₃.", "With spin–orbit coupling a gap in r²SCAN+rVV10 is usually too narrow, so it needn't be nearer the real one than the gap without."], "caution": "Some of these results are doubtful; see the notes after them.", "values": {"refractive_index_at_long_wavelengths": 3.22, "electronic_permittivity": 10.4, "refractive_index_at_589_nm": 4.37, "refractive_index_at_589_nm_by_polarisation": {"perpendicular to the bc plane": 3.78, "along b": 4.97, "along c": 4.5}, "birefringence_at_long_wavelengths": 0.499, "birefringence_at_589_nm": 1.181, "abbe_number": null, "onset_of_direct_absorption_at_1_per_μm_eV": 1.61, "onset_above_band_gap_eV": 0.05, "onset_of_direct_absorption_at_10_per_μm_eV": 1.71, "direct_absorption_at_589_nm_per_μm": 29, "efficiency_of_an_ideal_solar_cell_0.5_μm_thick_by_direct_absorption_percent": 29.0}, "structure": {"cell": {"a": 15.014, "b": 5.698, "c": 8.155, "beta": 113.26}, "sites": [["Sr", "4i", 0.1146, 0, 0.3129], ["Bi", "4i", 0.344, 0, 0.1216], ["Se", "4i", 0.1326, 0, 0.927], ["Se", "4i", 0.3371, 0, 0.4434], ["Se", "4i", 0.4531, 0, 0.8388]], "relaxed_in": "r²SCAN+rVV10", "starting_structure": "a calculated one from the Alexandria database"}, "ground_state": {"method": "r²SCAN+rVV10", "program": "dft", "energy_above_hull_meV_per_atom": 142, "magnetic_order": "none"}, "notes_on_the_results": {"notes": ["Every transition is moved up by 0.19 eV, which makes the least direct gap 1.61 eV, as in HSE06. The band gap in HSE06 is 1.56 eV, and without phonons nothing is absorbed between the two.", "The transition across r²SCAN+rVV10's least direct gap, at a point near k = (0.05, 0.54, −0.3), is allowed: its Kane energy 2|p|²/m is 4.11 eV, as a mean over polarisations.", "Some polarisation reaches 1 per μm at 1.61 eV, and at 1.96 eV all of them do, a spread of 0.35 eV. The first polarisation lies along b and the last perpendicular to the bc plane, 90° apart.", "Up to 9 eV, the mean ε₂, smoothed by 0.1 eV, has a peak of 13 at 3.2 eV.", "Light of 589 nm lies above the direct gap, so the index there is the real part of a complex one, which we haven't tested and which can change fast with the wavelength. The mean index doesn't rise from 656 nm to 486, where it is 4.04 and 3.64, so it has no Abbe number.", "Sunlight (AM1.5G) offers 27.1 mA/cm² above the band gap of 1.56 eV, of which a film 500 nm thick on a mirror, with no reflection at its front, absorbs 25.1 by direct transitions. With only the radiative loss of a perfect absorber with that gap, a film's efficiency would be 29.0%.", "Spin–orbit coupling, which is left out, narrows the least direct gap by 0.50 eV, and may move the onsets by as much. A solar cell's efficiency could be far from this one.", "The remaining notes are on the crystal's structure and ground state.", "The crystal lies 142 meV per atom above another structure of this formula, one from the Materials Project in space group P2_12_12_1."]}, "run_times": {"this_property": ["HSE06 single point with band energies (10 atoms, 48 k-points, bands at 4 k-points): 43 s on 16 vCPUs (Intel Xeon).", "r²SCAN+rVV10 single point with independent-particle optics (10 atoms, 60 k-points, 139 bands, k·p interpolation between the k-points): 2.0 min on 4 vCPUs (Intel Xeon).", "r²SCAN+rVV10 single point with independent-particle optics (10 atoms, 60 k-points, 1 k-point for the optics, 27 empty bands): 67 s on 4 vCPUs (Intel Xeon).", "Together these used 24 vCPU-minutes."]}}